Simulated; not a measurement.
{"material": "Pt₂Ge on diamond(111)", "family": "contacts to diamond", "design": {"semiconductor": "diamond", "face": "(111)", "contact": "Pt2Ge", "termination": null}, "name": "Pt₂Ge on diamond(111)", "semiconductor": "diamond", "semiconductor_face": "(111)", "contact": "Pt2Ge", "contact_structure": "Fe₂P type", "contact_space_group": "P-62m", "spin": "none, so any magnetic order is left out", "terminating_element": null, "segregated_element": null, "method": "Periodic cells of alternating semiconductor and contact, each with two interfaces and its own orientation of the contact, which takes the strain. The learned potential PET-MAD chose each cell's endings and arrangement. Our DFT code then relaxed all but the semiconductor's middle in r²SCAN (PAW, 480 eV). A barrier joins r²SCAN's Fermi level to the bulk's HSE06 band edges through the electrostatic potential in that middle, with spin–orbit coupling in the valence edge. It and the interface energy are means of the cell's two interfaces. The interface energy is against the bulk semiconductor and the strained contact, whose strain energy is the learned potential's, at the chemical potentials given, which are in the middle of any range that is left free, and against the pure element for any added atoms. That with no reservoir has each cell at the potentials that favour it least, of those that the two crystals allow. A relaxation has settled once its forces are under 0.12 eV/Å and the next step promises under 0.03 eV, or once they are under 0.35 eV/Å and two steps have gained under 0.03 eV.", "check_against_measurements": {"summary": "This method failed its comparison with measurements on such contacts. Against published hole barriers of 38 contacts on bare or terminated diamond, it was 0.62 eV off (root mean square), and 0.31 eV too high on average. The difference between two contacts or terminations was 0.66 eV off, which ties with the 0.67 eV of predicting none. Compounds and interface energies are unchecked. That comparison came before terminated faces were made to keep their order, and a rerun of most of those cases was no better. The calculated gap is 5.30 eV, against a measured 5.47 (as quoted by Baumann and Nemanich, Journal of Applied Physics 83, 2072, 1998). So these values are this method's, and aren't known to be a real contact's.", "properties": {}}, "notes": ["every interface is clean and at 0 K; the search lets the outer 3 to 4 Å of each crystal mix, which for a reactive metal can take up most or all of the contact, as that may be only 11 Å thick", "the search is short and can miss the lowest arrangement, and the barriers have no image lowering or band bending", "the k-mesh is shifted to leave out the zone's centre, so states at a band's very edge aren't sampled; a negative barrier means that the Fermi level lies in the band, and its size is rough", "VASP supplied the band edges' small steps from the k-mesh to the true extrema, and the spin–orbit shift"], "electron_barrier_eV": 4.31, "hole_barrier_eV": 0.98, "hse06_band_gap_eV": 5.3, "interface_energy_J_per_m2": 3.37, "interface_energy_with_no_reservoir_J_per_m2": 3.47, "values_are": "means over the cells", "cells_without_a_result": 0, "barrier_standard_error_eV": 0.1, "barrier_standard_error_is": "from the 0.14 eV by which such a contact's cells usually scatter", "chemical_potentials_against_the_elements_eV": {"C": 0.0, "Pt": -0.27, "Ge": -0.54}, "cells": [{"contact_face": "(0001)", "contact_strains_percent": [-0.8, -0.8], "area_angstrom2": 38.4, "formula": "C126Ge14Pt26", "electron_barrier_eV": 4.22, "hole_barrier_eV": 1.08, "interface_energy_J_per_m2": 3.28, "rough_electron_barriers_at_the_semiconductors_upper_and_lower_faces_from_the_field_in_its_middle_eV": [4.29, 4.16], "k_mesh": [6, 6, 1], "largest_force_eV_per_angstrom": 0.31, "relaxation_settled": true, "thickest_mixed_layer_angstrom": 0.0, "contact_atoms": 40, "contact_atoms_over_3.6_angstrom_from_the_semiconductors": 28, "structure_from_the_learned_potential": {"lattice_angstrom": [[-1.259, 6.541, 0.0], [-5.035, -4.361, 0.0], [-2.179, -4.134, 35.57]], "species": ["Pt", "Pt", "Ge", "Pt", "Pt", "Ge", "Ge", "Pt", "C", "C", "C", "C", "C", "C", "C", "C", "C", "C", "C", "C", "C", "C", "C", "C", "C", "C", "C", "C", "C", "C", "C", "C", "C", "C", "C", "C", "C", "C", "C", "C", "C", "C", "C", "C", "C", "C", "C", "C", "C", "C", "C", "C", "C", "C", "C", "C", "C", "C", "C", "C", "C", "C", "C", "C", "C", "C", "C", "C", "C", "C", "C", "C", "C", "C", "C", "C", "C", "C", "C", "C", "C", "C", "C", "C", "C", "C", "C", "C", "C", "C", "C", "C", "C", "C", "C", "C", "C", "C", "C", "C", "C", "C", "C", "C", "C", "C", "C", "C", "C", "C", "C", "C", "C", "C", "C", "C", "C", "C", "C", "C", "C", "C", "C", "C", "C", "C", "C", "C", "C", "C", "C", "C", "C", "C", "Pt", "Ge", "Ge", "Pt", "Pt", "Pt", "Pt", "Pt", "Ge", "Ge", "Ge", "Pt", "Pt", "Pt", "Pt", "Pt", "Pt", "Ge", "Ge", "Ge", "Pt", "Pt", "Pt", "Pt", "Pt", "Pt", "Ge", "Ge", "Ge", "Pt", "Pt", "Pt"], "cartesian_positions_angstrom": [[-2.652, 2.59, -12.189], [-1.373, 6.143, -11.991], [-4.527, -1.304, -11.89], [-2.296, -1.671, -10.752], [-3.886, 0.684, -10.676], [-1.467, 0.963, -10.521], [-4.82, 2.866, -10.483], [-1.182, 3.608, -10.146], [-2.518, -1.47, -8.533], [-3.77, 0.735, -8.515], [-1.248, 0.728, -8.503], [-5.029, 2.902, -8.48], [-5.077, -1.422, -8.414], [-1.246, 5.026, -8.417], [-2.461, 2.934, -8.404], [-3.774, -0.723, -8.048], [-1.258, -0.746, -8.051], [-3.76, 3.635, -8.011], [-2.5, 1.456, -8.011], [-5.035, -2.902, -8.016], [-5.028, 1.441, -8.008], [-1.251, 3.636, -7.817], [-3.765, 3.629, -6.423], [-3.762, -0.734, -6.432], [-1.252, -0.733, -6.436], [-5.031, -2.905, -6.425], [-5.031, 1.444, -6.422], [-2.514, 1.453, -6.424], [-1.252, 3.632, -6.331], [-2.507, -0.004, -5.927], [-3.766, -2.187, -5.923], [-3.772, 2.175, -5.918], [0.005, -0.003, -5.927], [-5.016, -0.005, -5.891], [-2.518, 4.364, -5.89], [-1.255, 2.17, -5.886], [-3.77, -2.184, -4.368], [-2.505, -0.005, -4.373], [-3.765, 2.169, -4.37], [0.005, -0.01, -4.374], [-5.018, -0.005, -4.357], [-2.515, 4.358, -4.357], [-1.25, 2.164, -4.358], [-5.028, -1.462, -3.851], [-1.248, 5.081, -3.853], [-3.763, 0.716, -3.851], [-5.026, 2.898, -3.863], [-1.249, 0.719, -3.85], [-2.508, 2.898, -3.853], [-2.509, -1.456, -3.854], [-5.036, -1.454, -2.313], [-1.259, 5.088, -2.313], [-3.777, 0.727, -2.313], [-5.036, 2.907, -2.313], [-1.259, 0.727, -2.313], [-2.518, 2.907, -2.313], [-2.518, -1.454, -2.313], [-3.777, -0.727, -1.799], [-5.036, 1.454, -1.799], [-2.518, 1.454, -1.799], [-3.777, 3.634, -1.799], [-5.036, -2.907, -1.799], [-1.259, 3.634, -1.799], [-1.259, -0.727, -1.799], [-3.777, -0.727, -0.257], [-5.036, 1.454, -0.257], [-2.518, 1.454, -0.257], [-3.777, 3.634, -0.257], [-5.036, -2.907, -0.257], [-1.259, 3.634, -0.257], [-1.259, -0.727, -0.257], [-2.518, 0.0, 0.257], [-3.777, 2.18, 0.257], [-1.259, 2.18, 0.257], [-2.518, 4.361, 0.257], [-3.777, -2.18, 0.257], [-5.036, 0.0, 0.257], [-1.259, 6.541, 0.257], [-2.518, 0.0, 1.799], [-3.777, 2.18, 1.799], [-1.259, 2.18, 1.799], [-2.518, 4.361, 1.799], [-3.777, -2.18, 1.799], [-5.036, 0.0, 1.799], [-1.259, 6.541, 1.799], [-1.259, 0.727, 2.313], [-2.518, 2.907, 2.313], [-5.036, -1.454, 2.313], [-1.259, 5.088, 2.313], [-2.518, -1.454, 2.313], [-3.777, 0.727, 2.313], [-5.036, 2.907, 2.313], [-1.264, 0.724, 3.858], [-2.524, 2.902, 3.852], [-5.037, -1.455, 3.856], [-1.264, 5.087, 3.854], [-2.518, -1.46, 3.853], [-3.775, 0.72, 3.852], [-5.041, 2.906, 3.851], [-3.768, -0.734, 4.363], [-1.271, 3.627, 4.357], [-5.035, 1.459, 4.358], [-3.781, 3.627, 4.368], [-1.262, -0.729, 4.37], [-5.04, -2.91, 4.368], [-2.522, 1.449, 4.373], [-1.266, 3.625, 5.888], [-3.774, -0.734, 5.891], [-5.042, 1.456, 5.894], [-3.78, 3.63, 5.922], [-5.043, -2.908, 5.92], [-1.263, -0.734, 5.921], [-2.522, 1.447, 5.928], [-5.039, -0.004, 6.328], [-3.782, -2.181, 6.419], [-3.782, 2.174, 6.431], [-2.517, 4.354, 6.423], [-2.519, -0.008, 6.427], [-0.012, -0.005, 6.424], [-1.263, 2.177, 6.427], [-5.039, 0.0, 7.812], [-3.781, -2.172, 7.996], [-2.506, 4.349, 8.018], [-1.266, 6.536, 8.023], [-1.259, 2.179, 8.019], [-3.794, 2.174, 8.041], [-2.524, -0.011, 8.035], [-3.829, 0.68, 8.411], [-5.039, -1.39, 8.395], [-1.207, 5.056, 8.416], [-5.059, 2.909, 8.481], [-2.511, 2.902, 8.496], [-2.509, -1.462, 8.502], [-1.27, 0.723, 8.544], [-4.959, -0.076, 10.128], [-5.224, 3.009, 10.468], [-2.298, 3.035, 10.542], [-2.686, -1.473, 10.612], [-1.265, 0.846, 10.77], [-3.954, 1.704, 12.002], [-1.578, 4.62, 12.264], [-4.604, -2.026, 12.572], [-2.446, -0.245, 12.711], [-1.336, 3.28, 14.412], [-5.052, 2.593, 14.17], [-4.307, 0.248, 14.364], [-1.121, 0.852, 14.494], [-3.502, 4.458, 14.381], [-4.471, -1.966, 16.22], [-3.196, 2.185, 16.146], [-1.406, 5.269, 16.2], [-2.579, -0.311, 16.245], [-1.288, 3.3, 17.915], [-5.097, 2.596, 17.901], [-4.302, 0.287, 18.11], [-1.201, 0.89, 17.985], [-3.437, 4.413, 18.072], [-4.48, -2.062, 19.842], [-3.037, 2.197, 19.842], [-1.386, 5.524, 19.89], [-2.515, -0.321, 19.894], [-1.259, 3.272, 21.352], [-5.195, 2.574, 21.643], [-4.226, 0.302, 21.567], [-1.309, 0.799, 22.008], [-3.482, 4.323, 21.655]]}, "structure_relaxed_in_r2scan": {"lattice_angstrom": [[-1.259, 6.541, 0.0], [-5.035, -4.361, 0.0], [-2.009, -3.962, 35.534]], "species": ["Pt", "Pt", "Ge", "Pt", "Pt", "Ge", "Ge", "Pt", "C", "C", "C", "C", "C", "C", "C", "C", "C", "C", "C", "C", "C", "C", "C", "C", "C", "C", "C", "C", "C", "C", "C", "C", "C", "C", "C", "C", "C", "C", "C", "C", "C", "C", "C", "C", "C", "C", "C", "C", "C", "C", "C", "C", "C", "C", "C", "C", "C", "C", "C", "C", "C", "C", "C", "C", "C", "C", "C", "C", "C", "C", "C", "C", "C", "C", "C", "C", "C", "C", "C", "C", "C", "C", "C", "C", "C", "C", "C", "C", "C", "C", "C", "C", "C", "C", "C", "C", "C", "C", "C", "C", "C", "C", "C", "C", "C", "C", "C", "C", "C", "C", "C", "C", "C", "C", "C", "C", "C", "C", "C", "C", "C", "C", "C", "C", "C", "C", "C", "C", "C", "C", "C", "C", "C", "C", "Pt", "Ge", "Ge", "Pt", "Pt", "Pt", "Pt", "Pt", "Ge", "Ge", "Ge", "Pt", "Pt", "Pt", "Pt", "Pt", "Pt", "Ge", "Ge", "Ge", "Pt", "Pt", "Pt", "Pt", "Pt", "Pt", "Ge", "Ge", "Ge", "Pt", "Pt", "Pt"], "cartesian_positions_angstrom": [[-2.464, 2.436, -12.089], [-1.255, 6.061, -11.948], [-4.646, -1.274, -11.929], [-2.274, -1.691, -10.829], [-3.899, 0.657, -10.671], [-1.476, 0.754, -10.526], [-4.802, 2.867, -10.469], [-1.223, 3.7, -10.116], [-2.523, -1.467, -8.53], [-3.78, 0.732, -8.521], [-1.255, 0.732, -8.509], [-5.04, 2.907, -8.49], [-5.097, -1.415, -8.416], [-1.251, 5.029, -8.406], [-2.468, 2.943, -8.411], [-3.784, -0.726, -8.059], [-1.262, -0.739, -8.051], [-3.773, 3.639, -8.011], [-2.512, 1.46, -8.033], [-5.046, -2.896, -8.026], [-5.034, 1.447, -8.016], [-1.261, 3.638, -7.798], [-3.768, 3.639, -6.429], [-3.778, -0.732, -6.441], [-1.268, -0.723, -6.437], [-5.037, -2.907, -6.439], [-5.03, 1.45, -6.433], [-2.516, 1.451, -6.441], [-1.26, 3.634, -6.328], [-2.525, -0.001, -5.935], [-3.774, -2.185, -5.933], [-3.77, 2.179, -5.931], [0.001, -0.003, -5.936], [-5.027, 0.004, -5.887], [-2.522, 4.372, -5.889], [-1.259, 2.171, -5.894], [-3.776, -2.184, -4.377], [-2.519, -0.004, -4.374], [-3.773, 2.183, -4.376], [-0.004, -0.005, -4.377], [-5.029, 0.007, -4.351], [-2.528, 4.368, -4.359], [-1.259, 2.173, -4.36], [-5.029, -1.456, -3.854], [-1.263, 5.088, -3.85], [-3.772, 0.731, -3.855], [-5.036, 2.904, -3.864], [-1.261, 0.723, -3.856], [-2.518, 2.909, -3.854], [-2.523, -1.455, -3.852], [-5.036, -1.454, -2.313], [-1.259, 5.088, -2.313], [-3.777, 0.727, -2.313], [-5.036, 2.907, -2.313], [-1.259, 0.727, -2.313], [-2.518, 2.907, -2.313], [-2.518, -1.454, -2.313], [-3.777, -0.727, -1.799], [-5.036, 1.454, -1.799], [-2.518, 1.454, -1.799], [-3.777, 3.634, -1.799], [-5.036, -2.907, -1.799], [-1.259, 3.634, -1.799], [-1.259, -0.727, -1.799], [-3.777, -0.727, -0.257], [-5.036, 1.454, -0.257], [-2.518, 1.454, -0.257], [-3.777, 3.634, -0.257], [-5.036, -2.907, -0.257], [-1.259, 3.634, -0.257], [-1.259, -0.727, -0.257], [-2.518, 0.0, 0.257], [-3.777, 2.18, 0.257], [-1.259, 2.18, 0.257], [-2.518, 4.361, 0.257], [-3.777, -2.18, 0.257], [-5.036, 0.0, 0.257], [-1.259, 6.541, 0.257], [-2.518, 0.0, 1.799], [-3.777, 2.18, 1.799], [-1.259, 2.18, 1.799], [-2.518, 4.361, 1.799], [-3.777, -2.18, 1.799], [-5.036, 0.0, 1.799], [-1.259, 6.541, 1.799], [-1.259, 0.727, 2.313], [-2.518, 2.907, 2.313], [-5.036, -1.454, 2.313], [-1.259, 5.088, 2.313], [-2.518, -1.454, 2.313], [-3.777, 0.727, 2.313], [-5.036, 2.907, 2.313], [-1.257, 0.724, 3.862], [-2.517, 2.902, 3.853], [-5.036, -1.455, 3.853], [-1.259, 5.086, 3.857], [-2.516, -1.46, 3.853], [-3.773, 0.725, 3.856], [-5.032, 2.905, 3.856], [-3.768, -0.734, 4.358], [-1.266, 3.625, 4.358], [-5.034, 1.459, 4.365], [-3.77, 3.629, 4.372], [-1.261, -0.732, 4.375], [-5.031, -2.907, 4.372], [-2.515, 1.453, 4.375], [-1.269, 3.628, 5.891], [-3.773, -0.732, 5.893], [-5.045, 1.461, 5.899], [-3.778, 3.625, 5.929], [-5.037, -2.91, 5.928], [-1.262, -0.728, 5.932], [-2.519, 1.454, 5.932], [-5.04, 0.001, 6.328], [-3.775, -2.181, 6.432], [-3.784, 2.168, 6.442], [-2.519, 4.36, 6.431], [-2.518, 0.001, 6.439], [-0.01, -0.003, 6.438], [-1.256, 2.178, 6.44], [-5.034, -0.002, 7.801], [-3.773, -2.17, 8.007], [-2.509, 4.351, 8.025], [-1.261, 6.531, 8.043], [-1.26, 2.182, 8.035], [-3.793, 2.172, 8.038], [-2.524, -0.013, 8.049], [-3.831, 0.683, 8.422], [-5.036, -1.392, 8.408], [-1.204, 5.051, 8.405], [-5.049, 2.91, 8.484], [-2.52, 2.902, 8.499], [-2.509, -1.464, 8.515], [-1.26, 0.723, 8.551], [-4.978, -0.08, 10.128], [-5.176, 3.061, 10.469], [-2.325, 3.07, 10.509], [-2.63, -1.418, 10.65], [-1.235, 0.907, 10.791], [-3.832, 1.592, 11.882], [-1.65, 4.623, 12.278], [-4.68, -1.736, 12.616], [-2.464, -0.313, 12.861], [-1.401, 3.369, 14.421], [-5.231, 2.642, 13.612], [-4.447, 0.508, 14.448], [-1.148, 0.944, 14.481], [-3.678, 4.327, 14.455], [-4.646, -1.726, 16.244], [-2.991, 2.207, 16.231], [-1.631, 5.28, 16.23], [-2.652, -0.246, 16.324], [-1.448, 3.391, 18.091], [-5.221, 2.645, 17.235], [-4.491, 0.502, 18.162], [-1.161, 0.946, 18.126], [-3.714, 4.356, 18.101], [-4.641, -1.81, 19.89], [-3.024, 2.226, 19.9], [-1.693, 5.346, 19.889], [-2.71, -0.255, 19.938], [-1.344, 3.358, 21.651], [-5.3, 2.634, 21.038], [-4.425, 0.495, 21.729], [-1.3, 0.901, 21.888], [-3.619, 4.292, 21.774]]}}, {"contact_face": "(10-10)", "contact_strains_percent": [5.8, -2.6], "area_angstrom2": 49.4, "formula": "C162Ge19Pt36", "electron_barrier_eV": 4.4, "hole_barrier_eV": 0.89, "interface_energy_J_per_m2": 3.46, "k_mesh": [4, 4, 1], "largest_force_eV_per_angstrom": 0.251, "relaxation_settled": true, "thickest_mixed_layer_angstrom": 0.0, "contact_atoms": 55, "contact_atoms_over_3.6_angstrom_from_the_semiconductors": 41, "structure_from_the_learned_potential": {"lattice_angstrom": [[7.553, 0.0, 0.0], [-3.777, 6.541, 0.0], [2.028, -1.381, 36.661]], "species": ["Ge", "Pt", "Pt", "Ge", "Pt", "Pt", "Pt", "Pt", "Pt", "Ge", "Ge", "Ge", "Pt", "C", "C", "C", "C", "C", "C", "C", "C", "C", "C", "C", "C", "C", "C", "C", "C", "C", "C", "C", "C", "C", "C", "C", "C", "C", "C", "C", "C", "C", "C", "C", "C", "C", "C", "C", "C", "C", "C", "C", "C", "C", "C", "C", "C", "C", "C", "C", "C", "C", "C", "C", "C", "C", "C", "C", "C", "C", "C", "C", "C", "C", "C", "C", "C", "C", "C", "C", "C", "C", "C", "C", "C", "C", "C", "C", "C", "C", "C", "C", "C", "C", "C", "C", "C", "C", "C", "C", "C", "C", "C", "C", "C", "C", "C", "C", "C", "C", "C", "C", "C", "C", "C", "C", "C", "C", "C", "C", "C", "C", "C", "C", "C", "C", "C", "C", "C", "C", "C", "C", "C", "C", "C", "C", "C", "C", "C", "C", "C", "C", "C", "C", "C", "C", "C", "C", "C", "C", "C", "C", "C", "C", "C", "C", "C", "C", "C", "C", "C", "C", "C", "C", "C", "C", "C", "C", "C", "C", "C", "C", "C", "C", "C", "Pt", "Ge", "Ge", "Pt", "Pt", "Pt", "Pt", "Pt", "Pt", "Pt", "Ge", "Ge", "Pt", "Pt", "Ge", "Ge", "Pt", "Pt", "Pt", "Pt", "Ge", "Ge", "Pt", "Pt", "Pt", "Pt", "Ge", "Ge", "Pt", "Pt", "Pt", "Pt", "Ge", "Ge", "Pt", "Pt", "Pt", "Pt", "Ge", "Ge", "Pt", "Pt"], "cartesian_positions_angstrom": [[5.688, 1.443, -12.889], [-3.852, 5.881, -12.882], [0.254, 6.052, -12.658], [1.939, 0.898, -12.654], [-1.565, 3.913, -13.111], [2.036, 3.594, -12.655], [6.244, 0.549, -10.684], [4.977, 3.01, -10.682], [0.125, 2.952, -10.707], [0.876, 5.206, -10.444], [4.178, 5.282, -10.465], [2.608, 2.534, -10.399], [2.487, 0.066, -10.234], [6.282, 0.713, -8.542], [5.013, 2.915, -8.539], [0.012, 2.904, -8.552], [-1.26, 5.138, -8.422], [3.782, 5.096, -8.427], [1.24, 5.1, -8.43], [1.305, 0.703, -8.417], [3.742, 0.713, -8.392], [2.512, 2.901, -8.413], [-1.262, 3.635, -8.079], [5.031, 1.457, -8.058], [-0.004, 1.444, -8.073], [2.512, 5.82, -7.988], [3.777, 3.635, -7.977], [1.251, 3.641, -7.986], [-0.008, 5.819, -7.903], [-2.514, 5.816, -7.902], [2.519, 1.453, -7.893], [5.03, 1.459, -6.433], [0.008, 1.445, -6.444], [-1.256, 3.634, -6.447], [3.784, 3.631, -6.412], [2.514, 5.823, -6.42], [1.248, 3.634, -6.418], [-0.004, 5.816, -6.369], [-2.52, 5.811, -6.376], [2.515, 1.456, -6.369], [-1.254, 2.177, -5.945], [-0.007, 4.356, -5.9], [2.517, 4.363, -5.914], [-2.51, 4.352, -5.902], [5.037, 0.013, -5.899], [-0.003, 0.002, -5.903], [1.249, 2.182, -5.906], [3.779, 2.179, -5.896], [2.514, 0.001, -5.87], [-1.261, 2.182, -4.37], [-0.001, 4.356, -4.355], [2.513, 4.361, -4.363], [5.039, 0.007, -4.354], [5.032, 4.357, -4.357], [1.247, 2.185, -4.359], [-0.004, 0.006, -4.357], [3.781, 2.181, -4.353], [-1.255, 6.54, -4.348], [5.035, 2.908, -3.846], [3.77, 5.088, -3.85], [6.296, 0.733, -3.845], [-0.006, 2.906, -3.844], [-1.262, 5.084, -3.841], [1.26, 0.731, -3.843], [2.512, 2.911, -3.851], [1.259, 5.089, -3.852], [3.779, 0.728, -3.838], [5.036, 2.907, -2.313], [3.777, 5.088, -2.313], [6.294, 0.727, -2.313], [0.0, 2.907, -2.313], [-1.259, 5.088, -2.313], [1.259, 0.727, -2.313], [2.518, 2.907, -2.313], [1.259, 5.088, -2.313], [3.777, 0.727, -2.313], [-1.259, 3.634, -1.799], [-2.518, 5.814, -1.799], [0.0, 1.454, -1.799], [1.259, 3.634, -1.799], [0.0, 5.814, -1.799], [2.518, 1.454, -1.799], [3.777, 3.634, -1.799], [2.518, 5.814, -1.799], [5.036, 1.454, -1.799], [-1.259, 3.634, -0.257], [-2.518, 5.814, -0.257], [0.0, 1.454, -0.257], [1.259, 3.634, -0.257], [0.0, 5.814, -0.257], [2.518, 1.454, -0.257], [3.777, 3.634, -0.257], [2.518, 5.814, -0.257], [5.036, 1.454, -0.257], [0.0, 4.361, 0.257], [-1.259, 6.541, 0.257], [1.259, 2.18, 0.257], [2.518, 4.361, 0.257], [1.259, 6.541, 0.257], [3.777, 2.18, 0.257], [5.036, 4.361, 0.257], [0.0, 0.0, 0.257], [-1.259, 2.18, 0.257], [0.0, 4.361, 1.799], [-1.259, 6.541, 1.799], [1.259, 2.18, 1.799], [2.518, 4.361, 1.799], [1.259, 6.541, 1.799], [3.777, 2.18, 1.799], [5.036, 4.361, 1.799], [0.0, 0.0, 1.799], [-1.259, 2.18, 1.799], [1.259, 5.088, 2.313], [3.777, 0.727, 2.313], [2.518, 2.907, 2.313], [3.777, 5.088, 2.313], [6.294, 0.727, 2.313], [5.036, 2.907, 2.313], [-1.259, 5.088, 2.313], [1.259, 0.727, 2.313], [0.0, 2.907, 2.313], [1.267, 5.083, 3.851], [3.779, 0.732, 3.843], [2.52, 2.905, 3.844], [3.775, 5.082, 3.845], [6.3, 0.726, 3.848], [5.032, 2.909, 3.847], [-1.257, 5.087, 3.845], [1.26, 0.727, 3.856], [-0.0, 2.905, 3.848], [0.004, 5.818, 4.36], [5.039, 1.458, 4.363], [2.53, 5.815, 4.366], [2.523, 1.457, 4.364], [-1.265, 3.631, 4.359], [-2.523, 5.809, 4.358], [1.264, 3.625, 4.358], [-0.0, 1.451, 4.365], [3.777, 3.633, 4.361], [0.001, 5.817, 5.886], [5.04, 1.454, 5.902], [2.516, 1.454, 5.908], [2.528, 5.811, 5.908], [-2.524, 5.814, 5.903], [1.262, 3.63, 5.901], [-1.261, 3.631, 5.899], [0.002, 1.446, 5.918], [3.779, 3.632, 5.923], [5.05, 0.003, 6.382], [2.511, -0.0, 6.387], [0.001, 4.354, 6.378], [3.781, 2.169, 6.427], [1.256, 2.179, 6.428], [2.51, 4.362, 6.428], [-1.253, 2.176, 6.426], [-2.505, 4.368, 6.425], [3.777, 6.542, 6.438], [5.04, 0.002, 7.914], [2.517, -0.002, 7.915], [0.0, 4.348, 7.911], [-1.257, 2.173, 8.006], [1.262, 2.172, 8.007], [2.51, 4.364, 8.02], [3.775, 2.184, 8.021], [-2.513, 4.369, 8.012], [3.773, 6.534, 8.044], [3.777, 0.682, 8.394], [1.213, 5.113, 8.394], [-1.211, 5.108, 8.391], [5.046, 2.91, 8.458], [2.512, 2.906, 8.465], [0.001, 2.917, 8.483], [6.277, 0.716, 8.503], [1.278, 0.711, 8.491], [3.776, 5.082, 8.515], [-0.006, 5.821, 10.108], [5.172, 2.945, 10.47], [2.381, 2.936, 10.475], [3.768, 4.964, 10.636], [-0.001, 3.204, 10.685], [6.012, 0.674, 10.688], [1.521, 0.673, 10.686], [3.793, 1.944, 12.344], [-1.842, 4.357, 12.522], [1.846, 4.345, 12.532], [0.011, 6.028, 12.55], [3.766, 6.491, 12.632], [5.617, 0.448, 14.067], [1.923, 0.446, 14.032], [5.624, 2.852, 14.411], [1.943, 2.848, 14.419], [3.794, 4.725, 14.556], [0.005, 4.545, 14.634], [0.016, 1.816, 15.853], [3.772, 1.817, 15.872], [2.772, 6.171, 16.288], [-1.01, 6.149, 16.278], [1.836, 3.944, 16.702], [-1.975, 3.939, 16.695], [5.597, 1.102, 18.022], [1.836, 1.07, 18.032], [3.723, 2.91, 18.186], [-0.026, 2.869, 18.19], [3.757, 5.449, 18.451], [0.018, 5.406, 18.423], [1.852, 3.663, 19.863], [-1.916, 3.753, 19.772], [1.873, 6.186, 20.076], [-1.783, 6.239, 20.124], [3.844, 1.592, 20.318], [0.03, 1.469, 20.292], [3.842, 5.172, 21.578], [0.097, 4.952, 21.642], [2.567, 3.015, 22.114], [-1.438, 2.908, 21.97], [2.189, 0.58, 22.438], [5.673, 0.58, 22.392]]}, "structure_relaxed_in_r2scan": {"lattice_angstrom": [[7.553, 0.0, 0.0], [-3.777, 6.541, 0.0], [1.411, -1.457, 36.626]], "species": ["Ge", "Pt", "Pt", "Ge", "Pt", "Pt", "Pt", "Pt", "Pt", "Ge", "Ge", "Ge", "Pt", "C", "C", "C", "C", "C", "C", "C", "C", "C", "C", "C", "C", "C", "C", "C", "C", "C", "C", "C", "C", "C", "C", "C", "C", "C", "C", "C", "C", "C", "C", "C", "C", "C", "C", "C", "C", "C", "C", "C", "C", "C", "C", "C", "C", "C", "C", "C", "C", "C", "C", "C", "C", "C", "C", "C", "C", "C", "C", "C", "C", "C", "C", "C", "C", "C", "C", "C", "C", "C", "C", "C", "C", "C", "C", "C", "C", "C", "C", "C", "C", "C", "C", "C", "C", "C", "C", "C", "C", "C", "C", "C", "C", "C", "C", "C", "C", "C", "C", "C", "C", "C", "C", "C", "C", "C", "C", "C", "C", "C", "C", "C", "C", "C", "C", "C", "C", "C", "C", "C", "C", "C", "C", "C", "C", "C", "C", "C", "C", "C", "C", "C", "C", "C", "C", "C", "C", "C", "C", "C", "C", "C", "C", "C", "C", "C", "C", "C", "C", "C", "C", "C", "C", "C", "C", "C", "C", "C", "C", "C", "C", "C", "C", "Pt", "Ge", "Ge", "Pt", "Pt", "Pt", "Pt", "Pt", "Pt", "Pt", "Ge", "Ge", "Pt", "Pt", "Ge", "Ge", "Pt", "Pt", "Pt", "Pt", "Ge", "Ge", "Pt", "Pt", "Pt", "Pt", "Ge", "Ge", "Pt", "Pt", "Pt", "Pt", "Ge", "Ge", "Pt", "Pt", "Pt", "Pt", "Ge", "Ge", "Pt", "Pt"], "cartesian_positions_angstrom": [[6.169, 1.521, -12.906], [-3.232, 6.106, -12.668], [0.504, 6.078, -12.646], [2.419, 1.189, -12.77], [-1.403, 3.976, -13.217], [2.386, 3.75, -12.676], [6.228, 0.573, -10.696], [4.961, 3.042, -10.686], [0.136, 2.95, -10.737], [0.877, 5.21, -10.401], [4.086, 5.274, -10.402], [2.567, 2.61, -10.396], [2.503, 0.117, -10.266], [6.29, 0.698, -8.547], [5.02, 2.912, -8.546], [0.016, 2.905, -8.565], [-1.257, 5.133, -8.425], [3.78, 5.093, -8.419], [1.247, 5.085, -8.415], [1.314, 0.696, -8.427], [3.721, 0.698, -8.421], [2.518, 2.903, -8.419], [-1.256, 3.637, -8.091], [5.026, 1.444, -8.089], [0.006, 1.441, -8.095], [2.513, 5.812, -7.984], [3.78, 3.632, -7.984], [1.249, 3.623, -7.99], [-0.007, 5.81, -7.916], [-2.513, 5.809, -7.918], [2.515, 1.455, -7.901], [5.023, 1.448, -6.458], [-0.007, 1.449, -6.46], [-1.263, 3.638, -6.457], [3.774, 3.627, -6.421], [2.511, 5.816, -6.422], [1.245, 3.622, -6.425], [-0.006, 5.809, -6.386], [-2.522, 5.805, -6.386], [2.512, 1.456, -6.376], [-1.269, 2.18, -5.957], [-0.006, 4.35, -5.912], [2.506, 4.356, -5.917], [-2.524, 4.349, -5.911], [5.031, -0.002, -5.912], [-0.007, -0.0, -5.915], [1.242, 2.174, -5.911], [3.778, 2.178, -5.909], [2.511, -0.004, -5.881], [-1.264, 2.178, -4.38], [-0.006, 4.357, -4.364], [2.516, 4.359, -4.37], [5.033, 0.001, -4.366], [5.037, 4.355, -4.366], [1.249, 2.18, -4.364], [-0.005, 0.004, -4.367], [3.778, 2.18, -4.366], [-1.264, 6.542, -4.354], [5.032, 2.906, -3.855], [3.774, 5.086, -3.858], [6.29, 0.726, -3.856], [-0.009, 2.906, -3.854], [-1.263, 5.086, -3.848], [1.253, 0.727, -3.848], [2.514, 2.907, -3.854], [1.258, 5.085, -3.854], [3.774, 0.727, -3.848], [5.036, 2.907, -2.313], [3.777, 5.088, -2.313], [6.294, 0.727, -2.313], [0.0, 2.907, -2.313], [-1.259, 5.088, -2.313], [1.259, 0.727, -2.313], [2.518, 2.907, -2.313], [1.259, 5.088, -2.313], [3.777, 0.727, -2.313], [-1.259, 3.634, -1.799], [-2.518, 5.814, -1.799], [0.0, 1.454, -1.799], [1.259, 3.634, -1.799], [0.0, 5.814, -1.799], [2.518, 1.454, -1.799], [3.777, 3.634, -1.799], [2.518, 5.814, -1.799], [5.036, 1.454, -1.799], [-1.259, 3.634, -0.257], [-2.518, 5.814, -0.257], [0.0, 1.454, -0.257], [1.259, 3.634, -0.257], [0.0, 5.814, -0.257], [2.518, 1.454, -0.257], [3.777, 3.634, -0.257], [2.518, 5.814, -0.257], [5.036, 1.454, -0.257], [0.0, 4.361, 0.257], [-1.259, 6.541, 0.257], [1.259, 2.18, 0.257], [2.518, 4.361, 0.257], [1.259, 6.541, 0.257], [3.777, 2.18, 0.257], [5.036, 4.361, 0.257], [0.0, 0.0, 0.257], [-1.259, 2.18, 0.257], [0.0, 4.361, 1.799], [-1.259, 6.541, 1.799], [1.259, 2.18, 1.799], [2.518, 4.361, 1.799], [1.259, 6.541, 1.799], [3.777, 2.18, 1.799], [5.036, 4.361, 1.799], [0.0, 0.0, 1.799], [-1.259, 2.18, 1.799], [1.259, 5.088, 2.313], [3.777, 0.727, 2.313], [2.518, 2.907, 2.313], [3.777, 5.088, 2.313], [6.294, 0.727, 2.313], [5.036, 2.907, 2.313], [-1.259, 5.088, 2.313], [1.259, 0.727, 2.313], [0.0, 2.907, 2.313], [1.26, 5.084, 3.851], [3.778, 0.727, 3.853], [2.521, 2.907, 3.853], [3.776, 5.081, 3.855], [6.295, 0.726, 3.856], [5.034, 2.905, 3.854], [-1.26, 5.082, 3.855], [1.261, 0.724, 3.852], [0.001, 2.905, 3.857], [0.0, 5.812, 4.359], [5.036, 1.457, 4.367], [2.521, 5.81, 4.366], [2.519, 1.456, 4.367], [-1.266, 3.626, 4.363], [-2.523, 5.811, 4.367], [1.267, 3.629, 4.362], [0.004, 1.447, 4.37], [3.78, 3.627, 4.38], [0.003, 5.798, 5.892], [5.041, 1.444, 5.911], [2.519, 1.443, 5.911], [2.526, 5.808, 5.914], [-2.521, 5.806, 5.914], [1.265, 3.621, 5.906], [-1.258, 3.62, 5.905], [0.005, 1.441, 5.923], [3.78, 3.625, 5.943], [5.045, -0.007, 6.392], [2.514, -0.008, 6.389], [0.002, 4.334, 6.385], [3.78, 2.158, 6.436], [1.262, 2.169, 6.432], [2.514, 4.359, 6.439], [-1.253, 2.169, 6.428], [-2.506, 4.358, 6.439], [3.78, 6.535, 6.447], [5.042, -0.01, 7.927], [2.518, -0.016, 7.923], [0.002, 4.338, 7.918], [-1.253, 2.162, 8.012], [1.265, 2.166, 8.015], [2.515, 4.362, 8.033], [3.78, 2.158, 8.037], [-2.509, 4.359, 8.034], [3.78, 6.529, 8.057], [3.777, 0.655, 8.426], [1.213, 5.1, 8.415], [-1.209, 5.097, 8.416], [5.045, 2.897, 8.466], [2.518, 2.902, 8.471], [0.004, 2.9, 8.484], [6.278, 0.709, 8.505], [1.289, 0.71, 8.498], [3.781, 5.077, 8.529], [0.004, 5.738, 10.113], [5.167, 2.958, 10.46], [2.412, 2.976, 10.453], [3.814, 4.995, 10.649], [0.02, 3.066, 10.669], [6.045, 0.698, 10.69], [1.554, 0.693, 10.696], [3.785, 2.219, 12.432], [-1.689, 4.475, 12.422], [1.746, 4.454, 12.43], [0.046, 6.315, 12.506], [3.785, 6.581, 12.64], [5.665, 0.58, 14.07], [1.935, 0.55, 14.046], [5.758, 3.005, 14.359], [1.944, 2.983, 14.353], [3.868, 4.812, 14.494], [0.074, 4.752, 14.613], [0.054, 1.906, 15.844], [3.837, 1.971, 15.844], [2.839, 6.233, 16.241], [-0.919, 6.285, 16.264], [1.881, 4.018, 16.67], [-1.884, 4.042, 16.667], [5.63, 1.145, 17.987], [1.88, 1.165, 18.014], [3.804, 2.998, 18.144], [-0.007, 2.928, 18.172], [3.83, 5.503, 18.396], [0.038, 5.464, 18.39], [1.912, 3.78, 19.752], [-1.824, 3.786, 19.791], [1.876, 6.257, 20.037], [-1.778, 6.271, 20.06], [3.814, 1.666, 20.261], [0.018, 1.485, 20.222], [3.813, 5.149, 21.628], [0.05, 4.962, 21.655], [2.093, 3.122, 22.047], [-2.111, 3.106, 22.076], [2.01, 0.693, 22.324], [5.623, 0.684, 22.295]]}}], "notes_on_the_results": {"notes": ["the search could add or remove atoms at the chemical potentials given, as if from a reservoir, and the interface energy includes what that gained; had the two crystals been their only source, with pure elements left over, the same cells would give 3.47 J/m², or less if those elements reacted in turn"]}, "run_times": ["structure search with the learned potential PET-MAD, 2 runs (166 to 217 atoms): 896 to 1,109 s each on 16 vCPUs (AMD EPYC, Intel Xeon).", "r²SCAN relaxation in our DFT code, 2 runs (166 to 217 atoms): 316 to 340 s each on 16 vCPUs (AMD EPYC).", "r²SCAN single point in our DFT code (166 atoms): 829 s on 16 vCPUs (AMD EPYC).", "r²SCAN single point in our DFT code (217 atoms): 307 s on 16 vCPUs (AMD EPYC)."]}